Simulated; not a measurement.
{"formula": "MnAl2I2Br6", "space_group": "C2/m", "property": "magnetic ground state among collinear orders", "method": {"name": "r²SCAN+U+rVV10 (U = 1.7 eV on Mn)", "program": "dft", "known_error": "On oxides and halides with a U in our tests, it told rightly whether a magnet has a net moment or is an antiferromagnet in 158 of 184, missed measured ordered moments by 0.3 μB on average, and gave an order to 10 of 11 that really have none. Its competing phases and elements may have used any of our builds. Put on one zero, their energies agreed within 0.13 meV per atom in nine of ten, but about one magnetic run in fifty ended in another state."}, "notes": ["The moments are spins alone, and a site's is that within a sphere whose radius is about 0.4 of its atom's shortest bond.", "The values with spin–orbit coupling rest on a further run, with no atom moved and the spins started along c. All the others leave it out.", "In our tests on five chlorides and bromides, the gap in r²SCAN with a U was up to 1.5 eV too narrow.", "With spin–orbit coupling a gap in r²SCAN+U+rVV10 is usually too narrow, so it needn't be nearer the real one than the gap without."], "caution": "Some of these results are doubtful; see the notes after them.", "values": {"magnetic_order": "antiferromagnetic", "kind_of_order_is_decided_in_this_method": true, "net_moment_μB_per_formula_unit": 0.0, "site_moments_μB": {"Mn": [4.56, -4.56]}, "with_spin_orbit": {"sizes_of_spin_moments_μB": {"Mn": 4.56}}, "without_it_on_the_same_k_points": {"sizes_of_spin_moments_μB": {"Mn": 4.56}}, "list_of_orders": [{"order": "the ground state's order (spins opposed in all of the Mn–Mn pairs at 6.60 Å and all at 7.98 Å)", "energy_meV_per_magnetic_atom": -0.9}, {"order": "spins opposed in all of the Mn–Mn pairs at 6.60 Å and half at 7.98 Å", "energy_meV_per_magnetic_atom": -0.6}, {"order": "spins opposed in none of the Mn–Mn pairs at 6.60 Å and all at 7.98 Å", "energy_meV_per_magnetic_atom": -0.6}, {"order": "spins opposed in all of the Mn–Mn pairs at 6.60 Å and none at 7.98 Å", "energy_meV_per_magnetic_atom": -0.3}, {"order": "parallel spins", "energy_meV_per_magnetic_atom": 0}]}, "structure": {"cell": {"a": 13.672, "b": 8.251, "c": 6.596, "beta": 92.17}, "sites": [["Mn", "2a", 0, 0, 0], ["Al", "4i", 0.1744, 0, 0.637], ["I", "4i", 0.1811, 0, 0.2523], ["Br", "4i", 0.3324, 0, 0.7545], ["Br", "8j", 0.0833, 0.2193, 0.7567]], "relaxed_in": "r²SCAN+U+rVV10 (U = 1.7 eV on Mn)", "starting_structure": "a calculated one from the Open Quantum Materials Database"}, "ground_state": {"method": "r²SCAN+U+rVV10", "program": "dft", "energy_above_hull_meV_per_atom": 21}, "notes_on_the_results": {"notes": ["By their coarse meshes of k-points, the list's energies can be several meV off.", "The lowest orders that were compared lie within 1 meV per magnetic atom of each other, so in this method the crystal would order only below about 10 K, if at all, unless other pairs of spins couple more strongly.", "The crystal's relaxation moved far from the starting structure.", "Spins are opposed in all of the Mn–Mn pairs at 6.60 Å and in all at 7.98 Å. With its spins parallel, the net moment is 5.00 μB per formula unit, which counts the spin outside the spheres too.", "This is the lowest state found from ten collinear starts. The list's distances and energies, per Mn, are from rougher runs with fewer k-points, on the structure relaxed from parallel spins. With the full k-points, and relaxed only where that promised a gain, this state lies 0.9 meV per Mn below parallel spins. Relaxing this order promised next to no gain, so its structure is the one to which the parallel start relaxed. The list leaves out further states, from −0.3 up."]}}